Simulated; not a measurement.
{"series": "Core levels of the products of the adsorption of the compounds MCl4 on Ru(0001), with a quarter layer of O in hcp hollows (2×2)", "what_changes": "the central atom M", "about": "These values are gathered from the members' own records, and the series may have further members that aren't given here. A pair of members is compared in the methods that have both. The methods disagree on it if two put it in opposite orders, each by more than any stated margin, and it's otherwise too close to tell if one is within that margin. Signs are counted likewise. A percentage is null where the mean size is within the margin. Agreement between methods doesn't show that they're right.", "quantities": [{"quantity": "shift of the named atom's line from the free molecule's, in eV", "methods_and_checks": ["Plane-wave PAW DFT in VASP 6.6.1, as the difference of total energies with and without a core hole, corrected on a surface for the hole's periodic images. Each functional takes the same structure, which r²SCAN+rVV10 in our DFT code relaxed, mostly from a learned potential's proposal. Each element's binding energies are tied to one measured line, so the functionals' agreement on their size shows little, and it's their changes between members that test them. The runs have a frozen core, and on our test molecules r²SCAN's 2p shifts of Al, Si, P and S were on average 6 to 7% larger than all-electron PySCF's, by up to 0.6 eV, and some metals' were off by as large a share or more. A small shift whose initial- and final-state parts nearly cancel can be off by a larger one. A member with unlike atoms of an element gives the sort that its note names. Unless the quantity names an element, that atom can be of another element from one member to the next, as the one that binds comes first. Outside metals each face has its own zero, its vacuum level, so a change of binding energy between faces includes that of their potentials, and spectra wouldn't show it as it stands. Members can differ in their site and coverage, and their own records have the known errors."], "members": [{"member": "SiCl4", "note": "2p3/2 of Si in Cl2Si, bonded to 2 Cl, and to O and Ru of the surface; counted from free SiCl4's Si bonded to 4 Cl; its sort is unchecked against measurements", "r²SCAN": -4.19, "RPBE": -4.12, "PBEsol": -3.87}, {"member": "TiCl4", "note": "2p3/2 of Ti in Cl3Ti, bonded to 3 Cl, and to 2 O and Ru of the surface; counted from free TiCl4's Ti bonded to 4 Cl; its own record has a doubt; its sort is unchecked against measurements. The runs have no spin, and for such a Ti cases with and without spin compare poorly.", "RPBE": -4.12, "PBEsol": -3.85}, {"member": "GeCl4", "note": "3d5/2 of Ge in Cl2Ge, bonded to 2 Cl, and to O and Ru of the surface; counted from free GeCl4's Ge bonded to 4 Cl; its sort is unchecked against measurements", "RPBE": -4.09, "PBEsol": -3.88}, {"member": "SnCl4", "note": "3d5/2 of Sn, bonded to O of the surface; counted from free SnCl4's Sn bonded to 4 Cl; its sort is unchecked against measurements", "r²SCAN": -3.14, "RPBE": -3.16, "PBEsol": -3.0}]}, {"quantity": "Cl 2p3/2 binding energy from the Fermi level, in eV", "methods_and_checks": ["Plane-wave PAW DFT in VASP 6.6.1, as the difference of total energies with and without a core hole, corrected on a surface for the hole's periodic images. Each functional takes the same structure, which r²SCAN+rVV10 in our DFT code relaxed, mostly from a learned potential's proposal. Each element's binding energies are tied to one measured line, so the functionals' agreement on their size shows little, and it's their changes between members that test them. The runs have a frozen core, and on our test molecules r²SCAN's 2p shifts of Al, Si, P and S were on average 6 to 7% larger than all-electron PySCF's, by up to 0.6 eV, and some metals' were off by as large a share or more. A small shift whose initial- and final-state parts nearly cancel can be off by a larger one. A member with unlike atoms of an element gives the sort that its note names. Unless the quantity names an element, that atom can be of another element from one member to the next, as the one that binds comes first. Outside metals each face has its own zero, its vacuum level, so a change of binding energy between faces includes that of their potentials, and spectra wouldn't show it as it stands. Members can differ in their site and coverage, and their own records have the known errors."], "members": [{"member": "SiCl4", "note": "2p3/2 of Cl, bonded to 3 Ru of the surface; its sort is unchecked against measurements", "r²SCAN": 198.42, "RPBE": 198.52, "PBEsol": 198.59}, {"member": "TiCl4", "note": "2p3/2 of Cl, bonded to 3 Ru of the surface; its sort is unchecked against measurements", "r²SCAN": 198.76, "RPBE": 198.84, "PBEsol": 198.89}, {"member": "GeCl4", "note": "2p3/2 of Cl, bonded to 3 Ru of the surface; its sort is unchecked against measurements", "r²SCAN": 198.43, "RPBE": 198.52, "PBEsol": 198.59}, {"member": "SnCl4", "note": "2p3/2 of Cl, bonded to 3 Ru of the surface; its sort is unchecked against measurements", "r²SCAN": 198.45, "RPBE": 198.54, "PBEsol": 198.61}], "agreement": {"margin": 0.1, "all methods": {"on_each_member's_sign": {"agree": 4, "disagree": 0}, "on_each_pair's_order": {"agree": 3, "disagree": 0, "too_close_to_tell": 3}}, "RPBE against r²SCAN": {"on_each_member's_sign": {"agree": 4, "disagree": 0}, "on_each_pair's_order": {"agree": 3, "disagree": 0, "too_close_to_tell": 3}, "mean_difference": 0.09, "mean_absolute_difference_as_percent_of_the_mean_size": 0.0, "mean_absolute_difference_in_changes_between_members_as_percent_of_their_mean_size": 5.8}, "PBEsol against r²SCAN": {"on_each_member's_sign": {"agree": 4, "disagree": 0}, "on_each_pair's_order": {"agree": 3, "disagree": 0, "too_close_to_tell": 3}, "mean_difference": 0.155, "mean_absolute_difference_as_percent_of_the_mean_size": 0.1, "mean_absolute_difference_in_changes_between_members_as_percent_of_their_mean_size": 11.5}}}, {"quantity": "shift from the substrate's own line, of a surface atom that the species has changed, in eV", "methods_and_checks": ["Plane-wave PAW DFT in VASP 6.6.1, as the difference of total energies with and without a core hole, corrected on a surface for the hole's periodic images. Each functional takes the same structure, which r²SCAN+rVV10 in our DFT code relaxed, mostly from a learned potential's proposal. Each element's binding energies are tied to one measured line, so the functionals' agreement on their size shows little, and it's their changes between members that test them. The runs have a frozen core, and on our test molecules r²SCAN's 2p shifts of Al, Si, P and S were on average 6 to 7% larger than all-electron PySCF's, by up to 0.6 eV, and some metals' were off by as large a share or more. A small shift whose initial- and final-state parts nearly cancel can be off by a larger one. A member with unlike atoms of an element gives the sort that its note names. Unless the quantity names an element, that atom can be of another element from one member to the next, as the one that binds comes first. Outside metals each face has its own zero, its vacuum level, so a change of binding energy between faces includes that of their potentials, and spectra wouldn't show it as it stands. Members can differ in their site and coverage, and their own records have the known errors."], "members": [{"member": "SiCl4", "note": "3d5/2 of surface Ru bonded to 9 Ru, and to Si of the species; its sort is unchecked against measurements", "r²SCAN": -0.3, "RPBE": -0.29, "PBEsol": -0.31}, {"member": "TiCl4", "note": "3d5/2 of surface Ru bonded to 9 Ru, and to Cl of the species; its sort is unchecked against measurements", "r²SCAN": -0.27, "RPBE": -0.25, "PBEsol": -0.22}, {"member": "GeCl4", "note": "3d5/2 of surface Ru bonded to 9 Ru, and to Ge of the species; its sort is unchecked against measurements", "r²SCAN": -0.23, "RPBE": -0.23, "PBEsol": -0.23}, {"member": "SnCl4", "note": "3d5/2 of surface Ru bonded to 9 Ru, and to Cl of the species; its sort is unchecked against measurements", "r²SCAN": -0.32, "RPBE": -0.29, "PBEsol": -0.26}], "agreement": {"margin": 0.1, "all methods": {"on_each_member's_sign": {"agree": 4, "disagree": 0}, "on_each_pair's_order": {"agree": 0, "disagree": 0, "too_close_to_tell": 6}}, "RPBE against r²SCAN": {"on_each_member's_sign": {"agree": 4, "disagree": 0}, "on_each_pair's_order": {"agree": 0, "disagree": 0, "too_close_to_tell": 6}, "mean_difference": 0.015, "mean_absolute_difference_as_percent_of_the_mean_size": 5.4, "mean_absolute_difference_in_changes_between_members_as_percent_of_their_mean_size": null}, "PBEsol against r²SCAN": {"on_each_member's_sign": {"agree": 4, "disagree": 0}, "on_each_pair's_order": {"agree": 0, "disagree": 0, "too_close_to_tell": 6}, "mean_difference": 0.025, "mean_absolute_difference_as_percent_of_the_mean_size": 10.7, "mean_absolute_difference_in_changes_between_members_as_percent_of_their_mean_size": null}}}]}